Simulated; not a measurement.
{"formula": "MgAg6Sn2", "space_group": "P4_2/mnm", "property": "orbital make-up of the electronic states", "method": {"name": "r²SCAN, with Löwdin's projections of the states", "program": "our DFT code", "known_error": "In our tests on 61 crystals, our DFT code and VASP agreed within 0.05 eV on a centre and 1 point on a share nine times in ten, but another choice of orbitals often changes a share by 10 to 60% of itself, and typically moves a centre by 0.1 eV, or by 0.3 for an early metal's d and 0.7 for a metal's p."}, "notes": ["Our DFT code projects the states on free atoms' orbitals, made orthogonal by Löwdin's method, and our own script averages over energy, so counts and shares are approximate.", "A shell's centre is the mean energy of the middle 80% of its filled states, over all its element's atoms, and its marks are the means around their 10% and 90% points. Its count includes its share of the bonds, so a formally empty shell has one too.", "Energies are from the Fermi level, and states are counted down to −12 eV, or −17 for Sn 5s and Sn 5p. A shell may have gaps between its marks, so its centre is a mean and needn't be a level. Weight in a distant band can pull a mark far out, and the centre too.", "Densities of states are of both spins, and are converged to about 5%, except beside narrow peaks and in dips. Those at the Fermi level are averaged over about 0.1 eV, so beside a steep edge they take in its tail.", "These states are calculated without spin–orbit coupling, which would split Sn 5p.", "The remaining notes are on the crystal's structure and ground state.", "r²SCAN puts grey tin, the reference for Sn, about 0.1 eV per atom too far below white tin, the metal (against the real difference in Mehl et al., arXiv:2010.07168). So a metal's formation energy can be about 0.1 eV too high for each Sn atom, as our fit to measured intermetallics also finds, with a wide scatter. That changes its energy above the hull only where elemental Sn is a competing phase."], "caution": "Some of these results are doubtful; see the notes after them.", "structure": {"cell": {"a": 8.924, "c": 4.266}, "sites": [["Mg", "2a", 0, 0, 0], ["Ag", "4f", 0.3351, 0.3351, 0], ["Ag", "8i", -0.0001, 0.3354, 0], ["Sn", "4g", 0.3286, 0.6714, 0]], "relaxed_in": "r²SCAN", "starting_structure": "a calculated one from the Alexandria database"}, "values": {"filled_shells": {"Ag 4d": {"electrons_per_atom": 9.8, "centre_eV": -5.18, "lower_mark_eV": -6.2, "upper_mark_eV": -4.0}, "Sn 5s": {"electrons_per_atom": 1.7, "centre_eV": -7.61, "lower_mark_eV": -9.5, "upper_mark_eV": -1.9}, "Sn 5p": {"electrons_per_atom": 3.5, "centre_eV": -3.29, "lower_mark_eV": -6.4, "upper_mark_eV": -0.6}}, "states_at_the_fermi_level_per_eV_per_atom": 0.28, "mean_states_per_eV_per_atom_in_ranges_from_the_fermi_level": {"−1.5 to 0 eV": 0.3, "−0.3 to 0 eV": 0.29, "0 to 0.3 eV": 0.29, "0 to 1.5 eV": 0.29}, "shares_at_the_fermi_level_percent": {"Sn 5p": 42, "Ag 4d": 11, "Sn 5s": 6, "the rest": 41}, "states_at_the_fermi_level_per_eV_per_atom_of_its_element": {"Ag 4d": 0.047, "Sn 5s": 0.076, "Sn 5p": 0.53}}, "ground_state": {"method": "r²SCAN", "program": "our DFT code", "energy_above_hull_meV_per_atom": 45, "magnetic_order": "none"}, "notes_on_the_results": {"notes": ["Within 1.5 eV of the Fermi level the density of states, per eV and atom and averaged over about 0.1 eV, is highest (0.38) at +1.30 eV. Within 1.5 eV of the Fermi level it is lowest (0.21) at +0.50 eV.", "The rest of the states lies in shells that aren't named, such as most elements' outer s, or in no orbital, as between the atoms. At the Fermi level it is so large that the named shells are a poor description. Most metals' empty p shells aren't projected on, so their neighbours' counts and shares take in part of that weight."]}, "run_times": {"this_property": ["Our DFT code, r²SCAN single point with density of states (18 atoms, 128 k-points, 1,024-point k-mesh for the density of states): 34 s on 16 vCPUs (AMD EPYC)."]}}